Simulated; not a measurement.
{"formula": "Nb6FeP2", "space_group": "P-62m", "property": "altermagnetism and spin splitting", "method": {"name": "r²SCAN", "program": "dft", "known_error": "Its classing of a given order agreed with a second analysis for all 137 antiferromagnets in our tests, so it is as sure as the calculated order and structure."}, "notes": ["The remaining notes are on the crystal's structure and ground state.", "r²SCAN puts the magnetic metals Cr, Fe and Co too low in energy beside many of their compounds, so one that has been made can seem unstable, most of all where that element is among its competing phases.", "r²SCAN can give a metal moments that are too large, or that the real one lacks, and can choose the wrong order."], "values": {"is_altermagnet": false, "largest_spin_moment_within_a_sphere_μB": 1.04}, "structure": {"cell": {"a": 6.929, "c": 3.426}, "sites": [["Nb", "3f", 0.4193, 0, 0], ["Nb", "3g", 0.7468, 0, 0.5], ["Fe", "1a", 0, 0, 0], ["P", "2d", "1/3", "2/3", 0.5]], "relaxed_in": "r²SCAN", "starting_structure": "a calculated one from the Alexandria database"}, "ground_state": {"method": "r²SCAN", "program": "dft", "energy_above_hull_meV_per_atom": 110, "magnetic_order": "antiferromagnetic"}, "notes_on_the_results": {"notes": ["In the calculated order, spins are opposed in all of the Fe–Fe pairs at 3.43 Å. The real crystal's pattern can be another.", "It isn't an altermagnet, since a translation takes one spin's atoms to the other's, which makes the two spins' bands the same at every k-point. None of the orders that were searched is one."]}}